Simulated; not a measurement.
{"formula": "Ti3Pd4As4", "space_group": "I-42m", "property": "elastic stiffness", "method": {"name": "r²SCAN, from the stresses under strains of about 1% with the atoms relaxed, at 0 K", "program": "dft", "known_error": "In our tests of r²SCAN on semiconductors and insulators without moments, the bulk modulus was typically 6% from the measured one (167 crystals), and the shear modulus 4%, mostly too high (57)."}, "notes": ["The constants are the independent ones, in Voigt's notation, with x along a and y in the plane of a and b.", "The first three moduli are a polycrystal's, as Hill's means of Reuss's and Voigt's bounds, and they give the sound speeds and the Debye temperature. The hydrostatic bulk modulus is a single crystal's, in the limit of zero pressure. The minimum conductivity is Cahill's estimate of what vibrations alone would carry in the same solid fully disordered, at high temperature, and isn't the crystal's.", "An elastically stable crystal can still have unstable vibrations."], "caution": "The crystal's structure or ground state is in some doubt; see the notes after the results.", "structure": {"cell": {"a": 5.939, "c": 11.548}, "sites": [["Ti", "2a", 0, 0, 0], ["Ti", "4d", 0, 0.5, 0.25], ["Pd", "8i", 0.2437, 0.2437, 0.1282], ["As", "4c", 0, 0.5, 0], ["As", "4e", 0, 0, 0.256]], "relaxed_in": "r²SCAN", "starting_structure": "a calculated one from the Open Quantum Materials Database"}, "values": {"bulk_modulus_GPa": 127, "shear_modulus_GPa": 32.7, "young_modulus_GPa": 90.3, "poisson_ratio": 0.38, "elastically_stable": true, "elastic_constants_GPa": {"C11": 149, "C12": 119, "C13": 115, "C33": 152, "C44": 48.5, "C66": 55.9}, "density_g_per_cm3": 7.09, "hydrostatic_bulk_modulus_GPa": 127, "bulk_modulus_bounds_GPa": [127, 127], "shear_modulus_bounds_GPa": [28.0, 37.4], "universal_anisotropy_index": 1.7, "bulk_over_shear_modulus": 3.9, "young_moduli_along_x_y_z_GPa": [45.9, 45.9, 53.7], "linear_compressibilities_along_x_y_z_per_TPa": [2.61, 2.61, 2.64], "longitudinal_sound_speed_km_per_s": 4.91, "transverse_sound_speed_km_per_s": 2.15, "mean_sound_speed_km_per_s": 2.43, "debye_temperature_K": 273, "minimum_lattice_thermal_conductivity_W_per_m_K": 0.73}, "ground_state": {"method": "r²SCAN", "program": "dft", "energy_above_hull_meV_per_atom": 80, "magnetic_order": "none"}, "notes_on_the_results": {"notes": ["The remaining notes are on the crystal's structure and ground state.", "Another structure of this formula, one from OQMD in space group Pm, lies 78 meV per atom below the crystal.", "At its size, the gap in r²SCAN is typically 20 to 40% too narrow, by our tests, and can be under half the real one."]}, "run_times": {"this_property": ["r²SCAN relaxation in a fixed cell for the elastic constants, 5 runs (11 atoms, 245 k-points): from 10 s (1 step) to 65 s (5 steps) on 16 vCPUs (Intel Xeon), summing to 3.2 min."]}}